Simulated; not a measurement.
{"reaction": "Ga(NEt2) → Ga(NHEt) + C2H4", "what": "Loss of an alkene from NEt2 in (diethylamido)gallium, in the gas", "ligands": {"NEt2": "diethylamido", "NHEt": "ethylamido"}, "about": "Each species is calculated as one uncharged molecule in vacuum, in its lowest form found, whatever its form in a real solid, liquid or vapour. Molecules are chosen to fill series, and some have never been made.", "series": ["Loss of an alkene from NEt2 in M(NEt2), in the gas", "Loss of an alkene from X in GaX, in the gas"], "method": {"program": "The DFT code, in Gaussian basis sets, with all electrons and scalar relativity (X2C).", "structures": "Shapes, conformers and spins were searched with the learned potential OrbMol-v2. The lowest few of each spin were then relaxed in PBE0-D3(BJ), which also gave the harmonic vibrations. That used x2c-TZVPPall on C and H, and the energies' basis on other atoms.", "energies": "Single points on those structures, each with a search for lower electronic states, in x2c-TZVPPall (quadruple zeta from K on) with added diffuse functions, and with no counterpoise correction. Open shells are unrestricted, and so is a singlet where that lowers it. Each species has the spin that is lowest in ωB97M-V, which is the main method. ωB97M(2) is a double hybrid.", "CCSD(T)": "On restricted Hartree–Fock orbitals, in x2c-TZVPPall, plus MP2's change on going to x2c-QZVPPall with added diffuse functions. Hf to Hg instead have cc-pwCVTZ-PP and cc-pwCVQZ-PP, with core potentials. The valence is correlated, with any shells just under it, and the rest is frozen. It isn't extrapolated to a complete basis.", "thermal_terms": "An ideal gas at 1 bar, of rigid rotors with PBE0-D3(BJ)'s unscaled harmonic vibrations. The entropy of modes under about 100 cm⁻¹ is damped by Grimme's formula. Only one conformer counts, so entropies and free energies of floppy molecules are rough. All the methods share these terms, and the spin–orbit shift.", "charges_and_bond_orders": "Intrinsic charges and spin populations come from the DFT code's own form of intrinsic atomic orbitals, and bond orders are Wiberg–Mayer indices in similar orbitals.", "spin_orbit_coupling": "Only degenerate radicals' first-order lowering is counted, from their PBE0 orbitals, or for a free atom from the DFT code's built-in PBE atom."}, "check_against_measurements": "This kind of step is unchecked, as the check had no such case. On 16 measured enthalpies of reductive elimination (of H2, CH4, SiH4 or a halogen, mostly from groups 13 and 14), ωB97M-V is off by a mean of 11 kJ/mol (3.7%), and passes the marks that were set beforehand.", "check_of_the_search": "Of 139 random reactions that were searched again, with 2.5 times the effort and other random starts, 0 of 263 species and 2 of 32 saddles came out over 4 kJ/mol lower. The largest fall in a barrier was 41 kJ/mol (13%). The reaction enthalpies moved by a mean of 0.1 kJ/mol (0.04%). That leaves out 1 whose repeat hadn't ended.", "products_less_reactants": {"enthalpy_at_298_K_kJ_per_mol": {"ωB97M-V": 77.9, "PBE0-D3(BJ)": 93.6, "r²SCAN-D4": 86.4, "ωB97M(2)": 80.6, "CCSD(T)": 75.5}, "agreement": "The 5 values agree on its sign. They span 18 kJ/mol, or 23% of ωB97M-V's.", "its_parts_kJ_per_mol": {"ωB97M-V electronic energy": 88.0, "spin–orbit shift": 0.0, "PBE0-D3(BJ) zero-point energy": -13.9, "heating to 298 K": 3.8}, "PBE0-D3(BJ)_entropy_at_298_K_J_per_mol_K": 178, "ωB97M-V_Gibbs_energy_at_1_bar_kJ_per_mol": {"298 K": 25, "500 K": -12, "700 K": -48}, "D3(BJ)_dispersion's_part_of_PBE0's_value_kJ_per_mol": 12.4}, "barrier": {"path": "One step, in the reactant's spin, in which a hydrogen moves from the alkyl group's second carbon to the ligand's donor atom, whose bond to that group breaks. No other mechanism was searched, and one may be faster.", "search": "It's the lowest found in 96 tries with the learned potential OrbMol-v2, refined in PBE0-D3(BJ). Only the potential's own saddle, which lies close by, was followed downhill to both sides.", "check_against_measurements": "This kind of step is unchecked, as the check had no such case. A check on 9 measured activation energies (of β-hydride elimination from alkyls of B, Al and Ga, and of the decay of SiH4, Si2H6 and GeH4) missed its marks, as only 5 gave a saddle in PBE0. With ωB97M-V added for such saddles, 9 of the same cases give one, and ωB97M-V is off by a mean of 10 kJ/mol (6.3%), and most on Si2H6, whose saddle lies under its products. Its changes between like molecules are 83% off, and too few are clear for a verdict.", "from_the_separate_reactants_to_the_saddle_without_tunnelling": {"enthalpy_at_298_K_kJ_per_mol": {"ωB97M-V": 277.5, "PBE0-D3(BJ)": 266.7, "r²SCAN-D4": 264.1, "ωB97M(2)": 279.1, "CCSD(T)": 275.5}, "agreement": "The 5 values agree on its sign. They span 15 kJ/mol, or 5% of ωB97M-V's.", "its_parts_kJ_per_mol": {"ωB97M-V electronic energy": 294.9, "spin–orbit shift": 0.0, "PBE0-D3(BJ) zero-point energy": -16.7, "heating to 298 K": -0.7}, "PBE0-D3(BJ)_entropy_at_298_K_J_per_mol_K": 7, "ωB97M-V_Gibbs_energy_at_1_bar_kJ_per_mol": {"298 K": 275, "500 K": 274, "700 K": 274}, "D3(BJ)_dispersion's_part_of_PBE0's_value_kJ_per_mol": -0.7}, "saddle_in_PBE0-D3(BJ)": {"imaginary_wavenumber_cm⁻¹": 1431, "breaking": [{"bond": "C–H", "length_Å": 1.562, "order": 0.37}, {"bond": "N–C", "length_Å": 1.495, "order": 0.94}], "forming": [{"bond": "N–H", "length_Å": 1.222, "order": 0.5}], "moving_hydrogen's_intrinsic_charge_e": 0.25, "centre's_intrinsic_charge_e": 0.39, "atoms_Å": "Ga 0.000 0.000 0.000; C 1.519 2.656 -0.574; C 0.051 2.589 -0.274; N -0.292 1.530 -1.273; C -1.453 1.768 -2.119; C -1.662 0.631 -3.097; H 2.030 1.716 -0.292; H 0.772 1.918 -1.731; H 2.072 3.518 -0.200; H -0.302 2.286 0.743; H -0.473 3.521 -0.500; H -2.346 1.907 -1.502; H -1.300 2.707 -2.667; H -2.494 0.845 -3.768; H -1.885 -0.305 -2.578; H -0.768 0.476 -3.704"}}, "rates": {"method": "Transition-state theory for this one path, with no tunnelling or recrossing. It's capped where the step or its reverse would outrun the collisions of hard spheres 5 Å across. It's the forward rate alone, in the high-pressure limit, so a small molecule at a reactor's pressure can be far slower, and a surface far faster. The rates aren't checked against measurements, and an error of 10 kJ/mol changes one 8-fold at 300 °C. The methods share their entropies, whose error can be tenfold too, and isn't in the spread.", "200 °C": {"log10_of_the_rate_per_s": {"ωB97M-V": -17.3, "PBE0-D3(BJ)": -16.1, "r²SCAN-D4": -15.8, "ωB97M(2)": -17.5, "CCSD(T)": -17.1}, "spread_across_methods_in_powers_of_ten": 1.7, "in_ωB97M-V": {"set_by": "the saddle", "ΔH_kJ_per_mol": 277, "log10_of_the_prefactor_of_exp(−ΔH/RT)_per_s": 13.3}}, "300 °C": {"log10_of_the_rate_per_s": {"ωB97M-V": -11.9, "PBE0-D3(BJ)": -10.9, "r²SCAN-D4": -10.7, "ωB97M(2)": -12.1, "CCSD(T)": -11.7}, "spread_across_methods_in_powers_of_ten": 1.4, "in_ωB97M-V": {"set_by": "the saddle", "ΔH_kJ_per_mol": 277, "log10_of_the_prefactor_of_exp(−ΔH/RT)_per_s": 13.4}}, "400 °C": {"log10_of_the_rate_per_s": {"ωB97M-V": -8.1, "PBE0-D3(BJ)": -7.3, "r²SCAN-D4": -7.1, "ωB97M(2)": -8.2, "CCSD(T)": -7.9}, "spread_across_methods_in_powers_of_ten": 1.2, "in_ωB97M-V": {"set_by": "the saddle", "ΔH_kJ_per_mol": 277, "log10_of_the_prefactor_of_exp(−ΔH/RT)_per_s": 13.4}}}, "species": [{"species": "Ga(NEt2)", "name": "(diethylamido)gallium", "formula": "C4H10GaN", "spin": "singlet", "spins_tried": ["singlet", "triplet"], "starts_relaxed": {"by the learned potential": 38, "by DFT, until clearly higher": 4}, "in_PBE0-D3(BJ)": {"bonds_to_the_centre": [{"ligand": "NEt2", "count": 1, "distances_Å": {"Ga–N": 1.894}, "bond_order": 1.05, "relaxed_force_constant_N_per_m": 251, "ligand's_intrinsic_charge_e": -0.28}], "centre's_charge_e": {"intrinsic": 0.28, "Bader": 0.57}, "dipole_moment_D": 1.01, "highest_filled_level_eV": -5.95, "orbital_gap_eV": 5.0, "zero_point_energy_kJ_per_mol": 361.1, "entropy_at_298_K_J_per_mol_K": 369, "strongest_harmonic_infrared_bands_[cm⁻¹,km/mol]": [[1207, 52], [1225, 99], [2953, 233], [2960, 85], [3125, 65]], "atoms_Å": "Ga 0.000 0.000 0.000; C 0.644 3.001 -0.232; C -0.504 2.662 -1.161; N -0.862 1.269 -1.110; C -1.950 0.946 -1.995; C -2.329 -0.520 -1.940; H 0.390 2.782 0.809; H 1.545 2.437 -0.492; H 0.894 4.061 -0.292; H -1.373 3.289 -0.901; H -0.230 2.948 -2.189; H -2.836 1.555 -1.749; H -1.690 1.211 -3.033; H -3.156 -0.734 -2.619; H -2.646 -0.811 -0.934; H -1.490 -1.158 -2.234"}}, {"species": "Ga(NHEt)", "name": "(ethylamido)gallium", "formula": "C2H6GaN", "spin": "singlet", "spins_tried": ["singlet", "triplet"], "starts_relaxed": {"by the learned potential": 30, "by DFT, until clearly higher": 3}, "in_PBE0-D3(BJ)": {"bonds_to_the_centre": [{"ligand": "NHEt", "count": 1, "distances_Å": {"Ga–N": 1.868}, "bond_order": 1.08, "relaxed_force_constant_N_per_m": 279, "ligand's_intrinsic_charge_e": -0.35}], "centre's_charge_e": {"intrinsic": 0.35, "Bader": 0.59}, "dipole_moment_D": 0.82, "highest_filled_level_eV": -6.43, "orbital_gap_eV": 5.16, "zero_point_energy_kJ_per_mol": 213.0, "entropy_at_298_K_J_per_mol_K": 328, "strongest_harmonic_infrared_bands_[cm⁻¹,km/mol]": [[450, 91], [581, 85], [1141, 94], [1404, 40], [2990, 68]], "atoms_Å": "Ga 0.000 0.000 0.000; C 2.403 -1.578 2.804; C 1.649 -0.307 2.446; N 1.563 -0.069 1.021; H 2.445 -1.721 3.887; H 1.923 -2.449 2.354; H 3.430 -1.534 2.432; H 2.114 0.544 2.961; H 0.630 -0.372 2.848; H 2.476 0.040 0.598"}}, {"species": "C2H4", "name": "ethylene", "formula": "C2H4", "smiles": "C=C", "spin": "singlet"}], "run_times": ["search over shapes, conformers and spins, with the learned potential OrbMol-v2, 3 runs (6 to 16 atoms): 14 to 47 s each on 4 vCPUs (AMD EPYC, Intel Xeon).", "PBE0-D3(BJ) relaxations and vibrations, in the DFT code (16 atoms): 193 s on 8 vCPUs (AMD EPYC).", "single points in four functionals, with PBE0's charges and bond orders, in the DFT code, 2 runs (16 atoms): 69 to 117 s each on 8 vCPUs (AMD EPYC).", "PBE0-D3(BJ) relaxations and vibrations, in the DFT code, 2 runs (6 to 10 atoms): 10 to 124 s each on 4 vCPUs (AMD EPYC).", "single points in four functionals, with PBE0's charges and bond orders, in the DFT code, 2 runs (6 to 10 atoms): 17 to 73 s each on 4 vCPUs (AMD EPYC).", "CCSD(T) in a triple-zeta basis, and MP2 in a quadruple-zeta one, in the DFT code, 2 runs (16 atoms): 104 to 170 s each on 16 vCPUs (AMD EPYC, Intel Xeon).", "CCSD(T) in a triple-zeta basis, and MP2 in a quadruple-zeta one, in the DFT code (10 atoms): 37 s on 8 vCPUs (AMD EPYC).", "CCSD(T) in a triple-zeta basis, and MP2 in a quadruple-zeta one, in the DFT code (6 atoms): 5 s on 4 vCPUs (AMD EPYC).", "search for the saddle point, with the learned potential OrbMol-v2, 2 runs (16 atoms): 242 to 478 s each on 4 vCPUs (AMD EPYC, Intel Xeon).", "PBE0-D3(BJ) saddle search and vibrations, in the DFT code (16 atoms): 117 s on 8 vCPUs (AMD EPYC)."]}